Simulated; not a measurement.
{"material": "amorphous B₁O₁.₂₉N₀.₁₄ on monolayer MoSe₂", "family": "amorphous insulators on monolayer channels", "design": {"channel": "MoSe2", "host": "B", "guest": null, "share": 0.4, "nitrogen": 0.1}, "what": "one periodic stack of amorphous B₁O₁.₂₉N₀.₁₄ and monolayer MoSe₂, with two interfaces", "formula": "Mo12B66H8N10O88Se24", "method": "A stack is periodic, with one perfect trigonal prismatic sheet of 12 formula units between the two faces of a film of the insulator. The film was melted and quenched alone by the learned potential PET-MAD, with every mass set to 25 u, and four hydrogens on each face, which extra anions balance (two H₂O in an oxide). Restraints kept it within 21 Å, the anions apart, and each hydrogen on an anion near its face. That potential, with D3's dispersion, laid the sheet on the film and set the stack's height. Then r²SCAN+rVV10 relaxed its atoms for up to about eight steps at Γ, and r²SCAN at one other k-point lined up the sheet and the film's middle by the potentials at their atoms. The insulator's edges are medians over 6 cells of the glass alone, which PET-MAD quenched and r²SCAN relaxed. They are from PBE0 with 1/ε∞ of exact exchange, in one snapshot of PET-MAD's zero-point and 300 K vibrations. The sheet is cut from the 2H crystal, as r²SCAN+rVV10 relaxes that. Its edges are the free sheet's in HSE06, each moved as spin–orbit coupling moves r²SCAN's. The code is our DFT code, but for the crystal, the spin–orbit shifts and the glass's ε∞, which are VASP's. VASP is version 6.6.1, in our patched build r9 for the channel, and its unpatched build for the permittivity. Stacks and cells of the glass are tested by their structures, with limits of our own, and those that fail are left out of the means. A stack fails if its film flew apart in the melt, if its film is polarised, if it holds a molecule of N₂, or if it partly crystallised. A cell of the glass fails for either of the last two reasons, and also counts as partly crystallised if neighbouring cations' bond-order vectors q₆ overlap by over 0.5 on average. One with a bond between two anions is also run in r²SCAN on 2×2×2 k-points, and fails unless it has a gap of at least 0.5 eV there. Any that fail several tests are counted under only one. The method's own check against measurements was made without these tests. A film counts as polarised if its ions' formal charges, such as −2 for O, add up to a dipole of over 15 e Å, or if its potential varies by over 1 eV with depth. That potential is r²SCAN's at the atoms, less the bulk glass's, averaged over each of six layers 3 Å deep, and without the part that the two surfaces share in the median of this design's films. In 1 of the 6 cells of the glass that count, the relaxation stopped with a force of over 0.1 eV/Å left. The largest is 0.14 eV/Å.", "check_against_measurements": {"summary": "This method failed its check, against 20 barriers for holes by photoemission on MoS₂ and WS₂ of one or more layers. A change of insulator was 1.31 eV off (root mean square), where 0.5 was allowed and predicting no change gives 1.28. The values were 1.0 eV off, and the worst, one each of TiO₂ and ZnO, 2.5 eV. Three changes of channel on silica were 0.95 eV off, against 0.57. Six conduction edges by internal photoemission were from 0.4 eV too low to 1.4 eV too high. These figures are from before hydrogen was tethered to the anions in the melt. The channel's gap, which the barrier for electrons subtracts, is unchecked, as are the density, the permittivity and the bonds.", "properties": {}}, "caveats": ["A stack has a gap if r²SCAN gives it over 0.3 eV at its one k-point. The others are averaged in, and the mean is unsound if they are the majority.", "By our own rule, a cell is partly crystallised if its cations' strongest Bragg peak is over half a perfect crystal's. Glassy ones have 0.15 to 0.4 of it, and some lie between.", "The hybrid's gaps of these glasses can miss those of real films by about 2 eV either way. Silica's is 9.9 eV against a measured 8.9 (Afanas'ev and Stesmans, 2000).", "The quick quench leaves defects in some films, such as molecules of water, or silicon with under four anions."], "caution": "Some of these results are doubtful; see the notes after them.", "this_stack": {"electron_barrier_ev": 3.027, "hole_barrier_ev": 4.495, "r2scan_gap_at_one_k_point_ev": 1.718}, "mean_of_all_stacks": {"electron_barrier_ev": 3.299, "hole_barrier_ev": 4.225, "percent_with_a_gap": 100.0}, "stacks_in_the_mean": "8 of 16", "partly_crystallised": false, "strongest_bragg_peak_of_the_cations": 0.113, "closest_pair_across_without_hydrogen": {"atoms": "Se–O", "angstrom": 2.98}, "hydrogens_on_no_anion": 0, "oxygens_with_two_or_more_hydrogens": 1, "quench_ps": 14.4, "structure_from_learned_potential": {"lattice_angstrom": [[11.46, 0.0, 0.0], [-5.73, 9.924, 0.0], [0.0, 0.0, 26.688]], "sites_fractional": [["Mo", 0.1452, 0.6396, 0.0701], ["Se", 0.813, 0.3059, 0.0079], ["Se", 0.8112, 0.3067, 0.1322], ["Mo", 0.3114, 0.9719, 0.0692], ["Se", 0.9791, 0.6392, 0.0075], ["Se", 0.9777, 0.6401, 0.1309], ["Mo", 0.1459, 0.1391, 0.0703], ["Se", 0.8119, 0.8067, 0.0075], ["Se", 0.8123, 0.8059, 0.1316], ["Mo", 0.3119, 0.4726, 0.0703], ["Se", 0.9794, 0.1402, 0.0087], ["Se", 0.9789, 0.1386, 0.1325], ["Mo", 0.4783, 0.8061, 0.07], ["Se", 0.1433, 0.471, 0.0092], ["Se", 0.1457, 0.4738, 0.1325], ["Mo", 0.4793, 0.3065, 0.0693], ["Se", 0.1457, 0.9735, 0.0074], ["Se", 0.1454, 0.9718, 0.1316], ["Mo", 0.646, 0.6399, 0.0696], ["Se", 0.3116, 0.3061, 0.0079], ["Se", 0.3133, 0.3063, 0.132], ["Mo", 0.812, 0.9725, 0.0702], ["Se", 0.478, 0.639, 0.008], ["Se", 0.4795, 0.64, 0.1318], ["Mo", 0.6463, 0.1398, 0.0698], ["Se", 0.3117, 0.8047, 0.0075], ["Se", 0.3117, 0.8067, 0.1317], ["Mo", 0.8117, 0.4725, 0.0695], ["Se", 0.4798, 0.1398, 0.0074], ["Se", 0.4776, 0.1378, 0.1304], ["Mo", 0.9787, 0.8067, 0.0693], ["Se", 0.6459, 0.4731, 0.0072], ["Se", 0.6454, 0.4733, 0.1313], ["Mo", 0.978, 0.3056, 0.0709], ["Se", 0.6447, 0.9722, 0.0084], ["Se", 0.6451, 0.9726, 0.1321], ["O", 0.7346, 0.3773, 0.6558], ["O", 0.4804, 0.0236, 0.4799], ["O", 0.2734, 0.5658, 0.9087], ["O", 0.7635, 0.686, 0.8744], ["O", 0.8035, 0.8718, 0.4811], ["B", 0.3331, 0.495, 0.4659], ["N", 0.8021, 0.9761, 0.4027], ["B", 0.9289, 0.8549, 0.7569], ["B", 0.7617, 0.096, 0.7441], ["O", 0.5508, 0.7336, 0.6912], ["B", 0.3723, 0.948, 0.3018], ["B", 0.6565, 0.3198, 0.348], ["O", 0.4004, 0.9798, 0.8142], ["O", 0.3263, 0.7112, 0.6043], ["B", 0.8402, 0.6375, 0.2626], ["O", 0.4559, 0.3688, 0.5492], ["O", 0.9499, 0.3492, 0.5251], ["O", 0.0149, 0.8291, 0.4899], ["B", 0.7631, 0.5852, 0.8447], ["B", 0.1204, 0.8923, 0.522], ["O", 0.8241, 0.4726, 0.4443], ["O", 0.2438, 0.2176, 0.5123], ["B", 0.8124, 0.9299, 0.5955], ["O", 0.9501, 0.7325, 0.2886], ["B", 0.5426, 0.6109, 0.693], ["N", 0.7916, 0.0416, 0.6083], ["O", 0.1231, 0.9654, 0.3114], ["B", 0.3985, 0.5523, 0.2841], ["B", 0.1779, 0.7545, 0.425], ["B", 0.9324, 0.2236, 0.5179], ["O", 0.8027, 0.1178, 0.5216], ["O", 0.7345, 0.656, 0.2491], ["B", 0.8645, 0.4473, 0.8374], ["B", 0.0143, 0.8301, 0.4383], ["O", 0.0567, 0.3425, 0.8218], ["O", 0.7221, 0.8334, 0.5637], ["B", 0.4207, 0.3773, 0.6734], ["O", 0.5106, 0.3378, 0.6616], ["B", 0.8605, 0.419, 0.405], ["O", 0.0981, 0.8026, 0.4106], ["N", 0.4511, 0.7934, 0.8187], ["O", 0.7324, 0.1087, 0.3748], ["O", 0.5342, 0.2798, 0.2378], ["B", 0.7181, 0.3966, 0.475], ["N", 0.2542, 0.5583, 0.8156], ["O", 0.2265, 0.1847, 0.7739], ["O", 0.3029, 0.2853, 0.6964], ["O", 0.8352, 0.2405, 0.6565], ["O", 0.1638, 0.7505, 0.7935], ["B", 0.0829, 0.6358, 0.8224], ["O", 0.1187, 0.6607, 0.2325], ["O", 0.9187, 0.7127, 0.5962], ["B", 0.7153, 0.6518, 0.7593], ["B", 0.9153, 0.2717, 0.8121], ["B", 0.2022, 0.5455, 0.3277], ["O", 0.7863, 0.3715, 0.3626], ["B", 0.9864, 0.6439, 0.5878], ["O", 0.934, 0.5286, 0.5599], ["O", 0.0123, 0.9917, 0.7605], ["B", 0.359, 0.0073, 0.772], ["O", 0.5478, 0.8775, 0.3963], ["O", 0.1282, 0.6053, 0.3175], ["B", 0.1079, 0.0471, 0.276], ["O", 0.5258, 0.6388, 0.2663], ["O", 0.2743, 0.8289, 0.2835], ["N", 0.1823, 0.185, 0.2649], ["O", 0.9908, 0.9486, 0.251], ["B", 0.2813, 0.6797, 0.4453], ["O", 0.1534, 0.4295, 0.355], ["B", 0.7135, 0.7921, 0.5155], ["B", 0.2956, 0.2965, 0.2883], ["B", 0.6328, 0.3961, 0.6376], ["O", 0.6231, 0.5843, 0.7232], ["O", 0.4363, 0.9629, 0.3462], ["O", 0.9172, 0.9171, 0.6141], ["O", 0.3654, 0.3975, 0.8821], ["O", 0.208, 0.9674, 0.7719], ["O", 0.4459, 0.5067, 0.6664], ["O", 0.2218, 0.3864, 0.7555], ["B", 0.5395, 0.1634, 0.4862], ["O", 0.5765, 0.3639, 0.3704], ["B", 0.5936, 0.4288, 0.5496], ["O", 0.7309, 0.5761, 0.795], ["B", 0.35, 0.6754, 0.7892], ["O", 0.3299, 0.6052, 0.3074], ["N", 0.3103, 0.7828, 0.408], ["B", 0.0106, 0.8671, 0.2855], ["B", 0.4302, 0.8763, 0.3828], ["B", 0.0333, 0.3561, 0.3801], ["O", 0.4786, 0.498, 0.3581], ["O", 0.9787, 0.4182, 0.4069], ["O", 0.6065, 0.6666, 0.5053], ["O", 0.6617, 0.2584, 0.4708], ["O", 0.1399, 0.5238, 0.5673], ["B", 0.4713, 0.3757, 0.3519], ["O", 0.8371, 0.5209, 0.2504], ["B", 0.6737, 0.7269, 0.8654], ["O", 0.963, 0.5433, 0.8048], ["B", 0.5519, 0.0671, 0.6142], ["O", 0.6223, 0.0651, 0.7467], ["B", 0.8442, 0.8997, 0.4324], ["B", 0.3672, 0.0235, 0.4999], ["B", 0.5434, 0.0772, 0.712], ["B", 0.1937, 0.6431, 0.5925], ["O", 0.9814, 0.219, 0.3809], ["N", 0.6595, 0.8449, 0.8719], ["O", 0.7939, 0.792, 0.7575], ["B", 0.1744, 0.7006, 0.2788], ["O", 0.66, 0.4667, 0.5942], ["N", 0.855, 0.1692, 0.7789], ["B", 0.7437, 0.0941, 0.5677], ["O", 0.4358, 0.9504, 0.6016], ["O", 0.5918, 0.0109, 0.8593], ["B", 0.8078, 0.1048, 0.6567], ["B", 0.688, 0.982, 0.878], ["O", 0.414, 0.057, 0.2701], ["O", 0.6399, 0.6518, 0.4183], ["O", 0.0984, 0.9232, 0.569], ["O", 0.4253, 0.8421, 0.677], ["B", 0.4859, 0.932, 0.8292], ["O", 0.6436, 0.1257, 0.5751], ["B", 0.6769, 0.9752, 0.3922], ["B", 0.1467, 0.0535, 0.7675], ["B", 0.1653, 0.271, 0.5], ["B", 0.4443, 0.7499, 0.7023], ["O", 0.8455, 0.3242, 0.8407], ["O", 0.3661, 0.276, 0.326], ["B", 0.5409, 0.7608, 0.8423], ["O", 0.6122, 0.2306, 0.3101], ["O", 0.2085, 0.3918, 0.4766], ["B", 0.1715, 0.4221, 0.7966], ["B", 0.5653, 0.6005, 0.4611], ["O", 0.796, 0.0827, 0.9016], ["B", 0.8549, 0.1136, 0.3855], ["N", 0.5898, 0.1297, 0.6619], ["O", 0.9904, 0.777, 0.7558], ["B", 0.393, 0.8341, 0.6272], ["B", 0.601, 0.6114, 0.3705], ["O", 0.6843, 0.6837, 0.3324], ["O", 0.3541, 0.6219, 0.4573], ["O", 0.7951, 0.4963, 0.8649], ["O", 0.1148, 0.6969, 0.6069], ["B", 0.725, 0.2544, 0.6588], ["O", 0.3543, 0.6752, 0.7387], ["B", 0.0094, 0.4671, 0.5501], ["B", 0.5162, 0.1865, 0.2739], ["O", 0.2448, 0.9167, 0.5065], ["B", 0.3753, 0.2553, 0.5219], ["O", 0.0304, 0.1926, 0.5086], ["O", 0.5507, 0.6436, 0.8388], ["O", 0.3337, 0.4203, 0.2689], ["B", 0.2467, 0.2892, 0.7409], ["O", 0.6677, 0.4541, 0.5064], ["B", 0.9762, 0.8497, 0.5931], ["O", 0.1309, 0.6303, 0.8691], ["N", 0.4237, 0.1672, 0.5073], ["B", 0.647, 0.6605, 0.2824], ["O", 0.4146, 0.0518, 0.7276], ["O", 0.4434, 0.4808, 0.4606], ["O", 0.7871, 0.0406, 0.7007], ["O", 0.155, 0.6556, 0.4615], ["B", 0.1159, 0.8226, 0.7724], ["B", 0.2195, 0.5826, 0.8667], ["O", 0.9362, 0.8681, 0.4131], ["H", 0.0336, 0.5774, 0.234], ["H", 0.7523, 0.4545, 0.2357], ["H", 0.1437, 0.2127, 0.2362], ["H", 0.471, 0.2399, 0.2105], ["H", 0.2961, 0.3188, 0.8653], ["H", 0.4225, 0.4584, 0.8561], ["H", 0.3124, 0.5075, 0.9034], ["H", 0.8555, 0.055, 0.9156]]}, "structure_after_r2scan": {"lattice_angstrom": [[11.46, 0.0, 0.0], [-5.73, 9.924, 0.0], [0.0, 0.0, 26.688]], "sites_fractional": [["Mo", 0.1542, 0.6294, 0.0689], ["Se", 0.8218, 0.2948, 0.0061], ["Se", 0.8204, 0.2969, 0.131], ["Mo", 0.3212, 0.9621, 0.0689], ["Se", 0.9884, 0.6295, 0.0057], ["Se", 0.9853, 0.6287, 0.1295], ["Mo", 0.155, 0.1288, 0.0696], ["Se", 0.821, 0.797, 0.0061], ["Se", 0.8214, 0.7955, 0.1309], ["Mo", 0.321, 0.4629, 0.0693], ["Se", 0.9895, 0.1299, 0.0078], ["Se", 0.9877, 0.1289, 0.1317], ["Mo", 0.4877, 0.796, 0.0692], ["Se", 0.1535, 0.4618, 0.0075], ["Se", 0.1544, 0.4635, 0.1317], ["Mo", 0.4877, 0.2956, 0.0686], ["Se", 0.1555, 0.9637, 0.0065], ["Se", 0.154, 0.9608, 0.1315], ["Mo", 0.6549, 0.6296, 0.0685], ["Se", 0.3204, 0.2959, 0.007], ["Se", 0.3216, 0.296, 0.1314], ["Mo", 0.821, 0.9624, 0.0691], ["Se", 0.4876, 0.6296, 0.007], ["Se", 0.4889, 0.6296, 0.1313], ["Mo", 0.6547, 0.1292, 0.0687], ["Se", 0.3214, 0.7956, 0.0066], ["Se", 0.3207, 0.7956, 0.1314], ["Mo", 0.8204, 0.462, 0.0676], ["Se", 0.4879, 0.1289, 0.0064], ["Se", 0.4881, 0.1289, 0.131], ["Mo", 0.9876, 0.7964, 0.0681], ["Se", 0.6532, 0.4621, 0.0057], ["Se", 0.6551, 0.4628, 0.1302], ["Mo", 0.9877, 0.2962, 0.0695], ["Se", 0.6541, 0.9619, 0.0068], ["Se", 0.6545, 0.9627, 0.1314], ["O", 0.7209, 0.3708, 0.6482], ["O", 0.4744, 0.073, 0.4676], ["O", 0.3121, 0.4887, 0.9116], ["O", 0.7965, 0.6558, 0.8749], ["O", 0.7754, 0.8999, 0.4706], ["B", 0.3071, 0.5232, 0.4654], ["N", 0.775, 0.005, 0.3929], ["B", 0.967, 0.8159, 0.7619], ["B", 0.7963, 0.0946, 0.742], ["O", 0.561, 0.6981, 0.7216], ["B", 0.3433, 0.9641, 0.2921], ["B", 0.6261, 0.3291, 0.3443], ["O", 0.4437, 0.9629, 0.8224], ["O", 0.2924, 0.6885, 0.6252], ["B", 0.8243, 0.6317, 0.2568], ["O", 0.4474, 0.4029, 0.547], ["O", 0.9358, 0.3778, 0.5213], ["O", 0.0032, 0.8831, 0.4822], ["B", 0.7908, 0.5503, 0.8469], ["B", 0.1149, 0.9317, 0.5115], ["O", 0.7999, 0.5171, 0.4345], ["O", 0.2298, 0.2531, 0.5129], ["B", 0.8194, 0.9594, 0.5876], ["O", 0.9399, 0.7317, 0.2788], ["B", 0.5511, 0.5791, 0.7089], ["N", 0.7909, 0.0629, 0.603], ["O", 0.1026, 0.9624, 0.3069], ["B", 0.3756, 0.5517, 0.2872], ["B", 0.1516, 0.7808, 0.4223], ["B", 0.9129, 0.2496, 0.5164], ["O", 0.7806, 0.1489, 0.5202], ["O", 0.7138, 0.6448, 0.2467], ["B", 0.8959, 0.418, 0.8449], ["B", 0.9928, 0.8651, 0.4309], ["O", 0.0818, 0.3208, 0.8267], ["O", 0.7299, 0.8598, 0.5566], ["B", 0.4129, 0.3568, 0.6721], ["O", 0.4925, 0.3202, 0.6474], ["B", 0.8356, 0.456, 0.3975], ["O", 0.0663, 0.8204, 0.4055], ["N", 0.4797, 0.7678, 0.8286], ["O", 0.698, 0.1381, 0.373], ["O", 0.4899, 0.3096, 0.2399], ["B", 0.7068, 0.4438, 0.4697], ["N", 0.285, 0.5334, 0.8217], ["O", 0.2466, 0.1553, 0.7722], ["O", 0.297, 0.2565, 0.6936], ["O", 0.8357, 0.251, 0.6569], ["O", 0.2013, 0.7485, 0.8311], ["B", 0.1288, 0.617, 0.8505], ["O", 0.1146, 0.6471, 0.2283], ["O", 0.9191, 0.7449, 0.5935], ["B", 0.7465, 0.6105, 0.7589], ["B", 0.9429, 0.2446, 0.8112], ["B", 0.1959, 0.5735, 0.3294], ["O", 0.7596, 0.3965, 0.3562], ["B", 0.9821, 0.6713, 0.5865], ["O", 0.9337, 0.5663, 0.5536], ["O", 0.0513, 0.9487, 0.7494], ["B", 0.3902, 0.9834, 0.7823], ["O", 0.5192, 0.8998, 0.3879], ["O", 0.1306, 0.6404, 0.3164], ["B", 0.067, 0.0459, 0.2803], ["O", 0.5021, 0.6189, 0.2666], ["O", 0.2605, 0.8468, 0.2678], ["N", 0.1308, 0.1857, 0.274], ["O", 0.947, 0.947, 0.2572], ["B", 0.2567, 0.7095, 0.4449], ["O", 0.1375, 0.4599, 0.3587], ["B", 0.6999, 0.8213, 0.5083], ["B", 0.2498, 0.295, 0.2951], ["B", 0.6205, 0.3888, 0.6285], ["O", 0.6382, 0.5418, 0.7283], ["O", 0.3953, 0.9733, 0.3387], ["O", 0.9312, 0.9574, 0.604], ["O", 0.4183, 0.3505, 0.868], ["O", 0.2417, 0.9466, 0.7878], ["O", 0.4486, 0.4895, 0.6793], ["O", 0.2411, 0.3601, 0.7596], ["B", 0.5334, 0.2105, 0.479], ["O", 0.5362, 0.35, 0.3724], ["B", 0.5845, 0.4585, 0.5456], ["O", 0.7617, 0.54, 0.7967], ["B", 0.3711, 0.6593, 0.7985], ["O", 0.3245, 0.6223, 0.3108], ["N", 0.284, 0.8077, 0.4059], ["B", 0.9871, 0.8648, 0.2818], ["B", 0.3985, 0.895, 0.3766], ["B", 0.0099, 0.3915, 0.3789], ["O", 0.452, 0.4961, 0.3605], ["O", 0.9563, 0.461, 0.4011], ["O", 0.5846, 0.6993, 0.5011], ["O", 0.661, 0.3064, 0.4704], ["O", 0.1201, 0.5344, 0.5718], ["B", 0.4339, 0.3692, 0.3551], ["O", 0.8237, 0.516, 0.2453], ["B", 0.7077, 0.698, 0.8672], ["O", 0.0149, 0.5289, 0.8277], ["B", 0.5358, 0.0511, 0.6218], ["O", 0.6606, 0.0736, 0.749], ["B", 0.8196, 0.9306, 0.4227], ["B", 0.3581, 0.0703, 0.4856], ["B", 0.5675, 0.0714, 0.7178], ["B", 0.1709, 0.644, 0.6031], ["O", 0.949, 0.2535, 0.3795], ["N", 0.6974, 0.8177, 0.8737], ["O", 0.8372, 0.7447, 0.7479], ["B", 0.1692, 0.714, 0.2718], ["O", 0.6562, 0.4722, 0.588], ["N", 0.8997, 0.1469, 0.7755], ["B", 0.7244, 0.1057, 0.5664], ["O", 0.42, 0.9281, 0.6168], ["O", 0.6384, 0.99, 0.863], ["B", 0.8149, 0.1183, 0.6529], ["B", 0.7339, 0.9573, 0.8792], ["O", 0.3833, 0.0789, 0.2639], ["O", 0.6181, 0.6613, 0.4162], ["O", 0.1051, 0.9428, 0.5616], ["O", 0.4759, 0.8185, 0.6781], ["B", 0.5244, 0.9098, 0.837], ["O", 0.6084, 0.1075, 0.5778], ["B", 0.647, 0.0015, 0.3856], ["B", 0.178, 0.0225, 0.7671], ["B", 0.1451, 0.2983, 0.4996], ["B", 0.4629, 0.7323, 0.7154], ["O", 0.8636, 0.2917, 0.8358], ["O", 0.3212, 0.2715, 0.332], ["B", 0.5725, 0.7327, 0.8477], ["O", 0.5864, 0.2505, 0.3032], ["O", 0.1826, 0.4175, 0.4756], ["B", 0.1965, 0.3985, 0.8013], ["B", 0.542, 0.6234, 0.459], ["O", 0.8493, 0.0583, 0.8985], ["B", 0.8229, 0.1455, 0.3814], ["N", 0.592, 0.124, 0.667], ["O", 0.0208, 0.7544, 0.7906], ["B", 0.3925, 0.8119, 0.6402], ["B", 0.5787, 0.6066, 0.3699], ["O", 0.6648, 0.6627, 0.3308], ["O", 0.3274, 0.65, 0.458], ["O", 0.8122, 0.4561, 0.8685], ["O", 0.0978, 0.7064, 0.6135], ["B", 0.7192, 0.2533, 0.658], ["O", 0.3594, 0.6878, 0.749], ["B", 0.9985, 0.4928, 0.548], ["B", 0.4822, 0.2091, 0.2699], ["O", 0.2355, 0.9627, 0.4896], ["B", 0.3641, 0.294, 0.5179], ["O", 0.01, 0.2157, 0.5088], ["O", 0.5817, 0.6152, 0.8424], ["O", 0.2913, 0.4188, 0.2754], ["B", 0.2538, 0.2587, 0.741], ["O", 0.654, 0.4997, 0.5009], ["B", 0.9827, 0.8809, 0.5867], ["O", 0.184, 0.59, 0.8911], ["N", 0.4133, 0.2115, 0.4973], ["B", 0.6252, 0.6425, 0.2809], ["O", 0.4349, 0.0247, 0.7362], ["O", 0.4166, 0.508, 0.4602], ["O", 0.8095, 0.0492, 0.6939], ["O", 0.1322, 0.689, 0.4617], ["B", 0.1499, 0.8087, 0.8041], ["B", 0.2615, 0.535, 0.877], ["O", 0.9134, 0.8998, 0.4044], ["H", 0.0308, 0.5645, 0.234], ["H", 0.7374, 0.4476, 0.2324], ["H", 0.0858, 0.2152, 0.2482], ["H", 0.4188, 0.2805, 0.2152], ["H", 0.3531, 0.2821, 0.846], ["H", 0.4746, 0.4283, 0.8472], ["H", 0.355, 0.4396, 0.8979], ["H", 0.9093, 0.0302, 0.9119]]}, "definitions": "The barrier for holes is the channel's valence edge less the insulator's, and that for electrons is the insulator's conduction edge less the channel's. By our own rule, the glass's valence edge passes over one filled level for every 20 anions, which in oxides usually puts it 0.2 to 0.7 eV under the highest, and with nitrogen can put it further. Its conduction edge passes over up to as many empty levels that are spread over fewer than ten atoms.", "notes_on_the_results": {"caveats": ["The barriers rest on the dipoles of the film's faces, which the potential and the assumed amount of hydrogen set, and the standard errors leave that out. The potential feels no long-range field, and nothing keeps a film unpolarised. So a stack's barriers are for the film's middle, between faces whose own can differ by up to 1 eV in the stacks that count. An insulator that is grown on a sheet may meet it quite differently, and its screening of the sheet's gap isn't included."]}, "run_times": ["r²SCAN and HSE06 on the channel in our DFT code, 2 runs (3 to 12 atoms): 10 to 58 s each on 16 vCPUs (AMD EPYC).", "melt, quench and vibrations of the glass with PET-MAD, 6 runs (136 atoms): 3,116 to 3,662 s each on 4 vCPUs (AMD EPYC).", "r²SCAN relaxation of the glass in our DFT code, 6 runs (136 atoms): 267 to 614 s each on 16 vCPUs (AMD EPYC).", "levels of the glass in our DFT code, once with HSE06 and twice with dielectric-dependent PBE0, 6 runs (136 atoms): 263 to 459 s each on 16 vCPUs (AMD EPYC, Intel Xeon).", "melt and quench of the film with PET-MAD, 16 runs (172 atoms): 2,435 to 3,441 s each on 4 vCPUs (AMD EPYC).", "relaxation of the sheet on the film with PET-MAD and D3, 16 runs (208 atoms): 508 to 1,264 s each on 4 vCPUs (AMD EPYC).", "r²SCAN+rVV10 relaxation of the stack in our DFT code, 16 runs (208 atoms): 75 to 207 s each on 16 vCPUs (AMD EPYC, Intel Xeon)."]}